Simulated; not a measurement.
{"formula": "Rb2CoAuO4", "space_group": "Amm2", "property": "band gap", "method": {"name": "HSE06, without phonons or spin–orbit coupling, but for the values that name the coupling", "program": "dft", "known_error": "In our tests on 44 magnetic insulators of 3d metals, HSE06 missed the measured gap, mostly an edge of absorption, by 0.7 eV on average, and was usually too wide."}, "notes": ["Whether the gap is direct is judged in the zone of the magnetic cell, which is twice as large as the crystal's primitive cell and folds its bands.", "Excitations within a partly filled d shell can absorb light far below this gap.", "That is with the moments along c, and is only an estimate, since a magnet's band edges may be other states in the two methods.", "The remaining notes are on the crystal's structure and ground state.", "r²SCAN+U can choose the wrong magnetic order, or give one to a crystal that really has none."], "structure": {"cell": {"a": 5.769, "b": 4.718, "c": 12.159}, "sites": [["Rb", "2a", 0, 0, 0], ["Rb", "2b", 0.5, 0, 0.3963], ["Co", "2a", 0, 0, 0.6992], ["Au", "2b", 0.5, 0, 0.6947], ["O", "4c", 0.2264, 0, 0.5934], ["O", "4c", 0.2352, 0, 0.8008]], "relaxed_in": "r²SCAN+U (U = 2.3 eV on Co)", "starting_structure": "a calculated one from the Open Quantum Materials Database"}, "values": {"band_gap_eV": 3.92, "gap_type": "indirect", "least_direct_gap_eV": 3.96, "band_gap_with_spin_orbit_eV": 3.84, "sizes_of_the_largest_moments_within_atomic_spheres_μB": {"Co": 1.69}}, "ground_state": {"method": "r²SCAN+U", "program": "dft", "energy_above_hull_meV_per_atom": 0, "band_gap_eV": 2.55, "band_gap_with_spin_orbit_eV": 2.47, "magnetic_order": "antiferromagnetic"}, "notes_on_the_results": {"notes": ["The gap with spin–orbit coupling is HSE06's, less the 0.08 eV that the coupling takes from the gap in r²SCAN+U on this structure."]}, "run_times": {"this_property": ["HSE06 single point with band energies (16 atoms, 24 k-points, bands at 4 k-points, spin-polarised): 46 s on 16 vCPUs (Intel Xeon)."]}}